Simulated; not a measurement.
{"material": "amorphous Hf₀.₉Al₀.₁O₁.₉₅ on monolayer WSe₂", "family": "amorphous insulators on monolayer channels", "design": {"channel": "WSe2", "host": "Hf", "guest": "Al", "share": 0.1, "nitrogen": 0}, "what": "one periodic stack of amorphous Hf₀.₉Al₀.₁O₁.₉₅ and monolayer WSe₂, with two interfaces", "formula": "Al4Hf36W12H8O82Se24", "method": "A stack is periodic, with one perfect trigonal prismatic sheet of 12 formula units between the two faces of a film of the insulator. The film was melted and quenched alone by the learned potential PET-MAD, with every mass set to 25 u, and four hydrogens on each face, which extra anions balance (two H₂O in an oxide). Restraints kept it within 21 Å, the anions apart, and each hydrogen on an anion near its face. That potential, with D3's dispersion, laid the sheet on the film and set the stack's height. Then r²SCAN+rVV10 relaxed its atoms for up to about eight steps at Γ, and r²SCAN at one other k-point lined up the sheet and the film's middle by the potentials at their atoms. The insulator's edges are medians over 6 cells of the glass alone, which PET-MAD quenched and r²SCAN relaxed. They are from PBE0 with 1/ε∞ of exact exchange, in one snapshot of PET-MAD's zero-point and 300 K vibrations. The sheet is cut from the 2H crystal, as r²SCAN+rVV10 relaxes that. Its edges are the free sheet's in HSE06, each moved as spin–orbit coupling moves r²SCAN's. The code is our DFT code, but for the crystal, the spin–orbit shifts and the glass's ε∞, which are VASP's.", "check_against_measurements": {"summary": "This method failed its check, against 20 barriers for holes by photoemission on MoS₂ and WS₂ of one or more layers. A change of insulator was 1.31 eV off (root mean square), where 0.5 was allowed and predicting no change gives 1.28. The values were 1.0 eV off, and the worst, one each of TiO₂ and ZnO, 2.5 eV. Three changes of channel on silica were 0.95 eV off, against 0.57. Six conduction edges by internal photoemission were from 0.4 eV too low to 1.4 eV too high. These figures are from before hydrogen was tethered to the anions in the melt. The channel's gap, which the barrier for electrons subtracts, is unchecked, as are the density, the permittivity and the bonds.", "properties": {}}, "caveats": ["The barriers rest on the dipoles of the film's faces, which the potential and the assumed amount of hydrogen set, and the standard errors leave that out. The potential feels no long-range field, and nothing keeps a film unpolarised. So a stack's barriers are for the film's middle, between faces whose own can differ by 2 eV. An insulator that is grown on a sheet may meet it quite differently, and its screening of the sheet's gap isn't included.", "A stack has a gap if r²SCAN gives it over 0.3 eV at its one k-point. The others are averaged in, and the mean is unsound if they are the majority.", "By our own rule, a cell is partly crystallised if its cations' strongest Bragg peak is over half a perfect crystal's. Glassy ones have 0.15 to 0.4 of it, and some lie between.", "The hybrid's gaps of these glasses can miss those of real films by about 2 eV either way. Silica's is 9.9 eV against a measured 8.9 (Afanas'ev and Stesmans, 2000).", "The quick quench leaves defects in some films, such as molecules of water, or silicon with under four anions."], "this_stack": {"electron_barrier_ev": 1.587, "hole_barrier_ev": 2.718, "r2scan_gap_at_one_k_point_ev": 2.297}, "mean_of_all_stacks": {"electron_barrier_ev": 1.352, "hole_barrier_ev": 2.952, "percent_with_a_gap": 100.0}, "partly_crystallised": false, "strongest_bragg_peak_of_the_cations": 0.338, "closest_pair_across_without_hydrogen": {"atoms": "Se–O", "angstrom": 3.14}, "hydrogens_on_no_anion": 0, "oxygens_with_two_or_more_hydrogens": 0, "quench_ps": 14.1, "structure_from_learned_potential": {"lattice_angstrom": [[11.424, 0.0, 0.0], [-5.712, 9.894, 0.0], [0.0, 0.0, 23.852]], "sites_fractional": [["W", 0.142, 0.6519, 0.0779], ["Se", 0.8104, 0.32, 0.01], ["Se", 0.8096, 0.3194, 0.1483], ["W", 0.3108, 0.9862, 0.0775], ["Se", 0.9758, 0.652, 0.0081], ["Se", 0.9767, 0.6535, 0.1481], ["W", 0.1436, 0.1535, 0.0777], ["Se", 0.8092, 0.8191, 0.0081], ["Se", 0.8078, 0.8177, 0.1466], ["W", 0.3098, 0.4857, 0.0779], ["Se", 0.9759, 0.1529, 0.0091], ["Se", 0.9761, 0.1517, 0.1478], ["W", 0.4761, 0.8186, 0.0776], ["Se", 0.1427, 0.4852, 0.0084], ["Se", 0.1439, 0.4868, 0.1481], ["W", 0.4768, 0.3197, 0.0779], ["Se", 0.143, 0.9858, 0.0081], ["Se", 0.1443, 0.9861, 0.1463], ["W", 0.6417, 0.651, 0.0776], ["Se", 0.3099, 0.3191, 0.0077], ["Se", 0.3098, 0.3192, 0.1477], ["W", 0.8088, 0.9856, 0.078], ["Se", 0.476, 0.652, 0.0078], ["Se", 0.4762, 0.6525, 0.1477], ["W", 0.6426, 0.1524, 0.0784], ["Se", 0.3092, 0.8182, 0.0083], ["Se", 0.3092, 0.8187, 0.1469], ["W", 0.8096, 0.4869, 0.0786], ["Se", 0.4777, 0.1532, 0.0081], ["Se", 0.476, 0.1525, 0.1477], ["W", 0.9757, 0.8182, 0.0776], ["Se", 0.6436, 0.4855, 0.008], ["Se", 0.6424, 0.4861, 0.1482], ["W", 0.9772, 0.3198, 0.0788], ["Se", 0.643, 0.9864, 0.0082], ["Se", 0.6418, 0.9851, 0.1472], ["O", 0.4779, 0.362, 0.5749], ["O", 0.8013, 0.2512, 0.8776], ["O", 0.7704, 0.0133, 0.607], ["Hf", 0.5713, 0.6054, 0.7017], ["O", 0.2784, 0.3113, 0.7942], ["Hf", 0.9034, 0.2373, 0.4752], ["Hf", 0.7697, 0.4982, 0.4317], ["O", 0.1257, 0.4403, 0.3159], ["O", 0.9969, 0.2699, 0.3947], ["Hf", 0.9015, 0.956, 0.57], ["O", 0.9666, 0.6334, 0.4779], ["O", 0.2145, 0.1556, 0.3999], ["O", 0.5262, 0.2367, 0.6766], ["O", 0.7424, 0.6398, 0.4758], ["O", 0.7931, 0.0825, 0.7307], ["Hf", 0.3372, 0.37, 0.5202], ["Hf", 0.5739, 0.1998, 0.4915], ["Hf", 0.7742, 0.4641, 0.7643], ["O", 0.1207, 0.6, 0.4069], ["O", 0.3091, 0.5, 0.4031], ["Hf", 0.654, 0.5413, 0.5502], ["O", 0.5827, 0.7354, 0.432], ["O", 0.065, 0.8325, 0.6969], ["Hf", 0.4295, 0.7954, 0.7162], ["O", 0.5285, 0.9732, 0.6698], ["O", 0.8, 0.2696, 0.3251], ["O", 0.5088, 0.5879, 0.5343], ["Hf", 0.935, 0.8133, 0.316], ["O", 0.771, 0.9781, 0.8251], ["O", 0.0122, 0.3726, 0.6546], ["O", 0.4449, 0.3928, 0.4498], ["Hf", 0.1819, 0.3226, 0.3529], ["O", 0.2865, 0.4635, 0.5873], ["Hf", 0.8761, 0.6934, 0.659], ["Hf", 0.1979, 0.3933, 0.7384], ["O", 0.8338, 0.0486, 0.4382], ["O", 0.3776, 0.3708, 0.3355], ["Hf", 0.1492, 0.1265, 0.8252], ["O", 0.2451, 0.5932, 0.7376], ["O", 0.4521, 0.125, 0.3337], ["Hf", 0.5105, 0.5647, 0.3785], ["Al", 0.5542, 0.7497, 0.507], ["Hf", 0.3572, 0.0009, 0.8141], ["O", 0.4117, 0.8924, 0.2722], ["O", 0.7448, 0.214, 0.647], ["Al", 0.4288, 0.2075, 0.6118], ["Hf", 0.3057, 0.922, 0.334], ["Hf", 0.9701, 0.4274, 0.3593], ["O", 0.0399, 0.3209, 0.7873], ["O", 0.4196, 0.9447, 0.8795], ["O", 0.9487, 0.7983, 0.4021], ["O", 0.9539, 0.8146, 0.5903], ["O", 0.7348, 0.9884, 0.2751], ["Al", 0.0465, 0.7106, 0.4128], ["O", 0.7727, 0.2894, 0.7678], ["Hf", 0.8638, 0.1843, 0.8166], ["Hf", 0.9117, 0.1586, 0.6609], ["O", 0.3943, 0.8199, 0.3724], ["Hf", 0.6177, 0.1421, 0.7202], ["O", 0.2368, 0.0429, 0.8641], ["O", 0.2534, 0.1739, 0.5251], ["O", 0.802, 0.6575, 0.2747], ["O", 0.5863, 0.7661, 0.7481], ["O", 0.736, 0.846, 0.5225], ["Hf", 0.3452, 0.6699, 0.591], ["Hf", 0.8434, 0.0866, 0.3532], ["O", 0.6769, 0.6288, 0.6303], ["O", 0.7808, 0.7161, 0.7297], ["O", 0.029, 0.161, 0.3094], ["O", 0.5176, 0.6789, 0.3156], ["Hf", 0.0462, 0.6988, 0.5523], ["O", 0.0103, 0.168, 0.5842], ["O", 0.5359, 0.971, 0.7776], ["O", 0.966, 0.9537, 0.2559], ["Hf", 0.6125, 0.0315, 0.5899], ["O", 0.4636, 0.679, 0.6583], ["O", 0.0132, 0.619, 0.6459], ["Hf", 0.1291, 0.6903, 0.7173], ["Hf", 0.0915, 0.3794, 0.5726], ["O", 0.6901, 0.1208, 0.5085], ["O", 0.6746, 0.394, 0.5062], ["O", 0.1819, 0.8764, 0.5267], ["O", 0.3653, 0.6881, 0.5003], ["O", 0.2801, 0.1449, 0.6513], ["Al", 0.631, 0.1821, 0.3509], ["Hf", 0.4151, 0.2774, 0.7347], ["O", 0.0984, 0.2123, 0.697], ["O", 0.5019, 0.1786, 0.781], ["O", 0.0102, 0.1554, 0.8715], ["O", 0.9994, 0.9957, 0.7745], ["O", 0.5182, 0.8438, 0.5638], ["O", 0.114, 0.3304, 0.4953], ["O", 0.1249, 0.8528, 0.3012], ["O", 0.915, 0.9633, 0.6673], ["Hf", 0.7965, 0.9053, 0.7546], ["Hf", 0.1121, 0.028, 0.6951], ["Hf", 0.8172, 0.8469, 0.4423], ["O", 0.4956, 0.1257, 0.5699], ["Hf", 0.5419, 0.8615, 0.3112], ["Hf", 0.8653, 0.4152, 0.6233], ["O", 0.3877, 0.4292, 0.7015], ["O", 0.5894, 0.4559, 0.7605], ["O", 0.8645, 0.3673, 0.437], ["Hf", 0.414, 0.2519, 0.3892], ["O", 0.2856, 0.8442, 0.7586], ["O", 0.1417, 0.585, 0.5637], ["O", 0.9134, 0.5727, 0.3665], ["O", 0.8352, 0.5575, 0.581], ["O", 0.6499, 0.5134, 0.3727], ["O", 0.202, 0.871, 0.4108], ["O", 0.621, 0.2805, 0.4071], ["O", 0.776, 0.4761, 0.684], ["O", 0.8256, 0.899, 0.3564], ["O", 0.901, 0.3423, 0.5507], ["O", 0.9667, 0.5972, 0.7684], ["O", 0.396, 0.1109, 0.4529], ["Hf", 0.3066, 0.6645, 0.4234], ["O", 0.2849, 0.7521, 0.6522], ["O", 0.2529, 0.0872, 0.7584], ["Hf", 0.1897, 0.0148, 0.4726], ["O", 0.988, 0.963, 0.4925], ["O", 0.6381, 0.0326, 0.3623], ["H", 0.7439, 0.5775, 0.2963], ["H", 0.786, 0.9571, 0.2537], ["H", 0.0309, 0.9614, 0.2281], ["H", 0.0208, 0.0878, 0.2829], ["H", 0.809, 0.2582, 0.9178], ["H", 0.9538, 0.0854, 0.8978], ["H", 0.3802, 0.929, 0.9163], ["H", 0.5943, 0.9596, 0.8044]]}, "structure_after_r2scan": {"lattice_angstrom": [[11.424, 0.0, 0.0], [-5.712, 9.894, 0.0], [0.0, 0.0, 23.852]], "sites_fractional": [["W", 0.1012, 0.6073, 0.0798], ["Se", 0.7672, 0.274, 0.0118], ["Se", 0.7685, 0.274, 0.1508], ["W", 0.2701, 0.9405, 0.0794], ["Se", 0.9337, 0.6065, 0.01], ["Se", 0.9358, 0.608, 0.1506], ["W", 0.1021, 0.1082, 0.0794], ["Se", 0.7674, 0.7735, 0.01], ["Se", 0.7683, 0.7744, 0.1505], ["W", 0.268, 0.4408, 0.0802], ["Se", 0.934, 0.1073, 0.0102], ["Se", 0.9358, 0.1076, 0.1498], ["W", 0.434, 0.7734, 0.0801], ["Se", 0.1013, 0.4404, 0.0099], ["Se", 0.1015, 0.4413, 0.1503], ["W", 0.4348, 0.2741, 0.0804], ["Se", 0.1015, 0.9401, 0.0097], ["Se", 0.1036, 0.9406, 0.1478], ["W", 0.6014, 0.6077, 0.0806], ["Se", 0.2691, 0.2749, 0.0098], ["Se", 0.2676, 0.2739, 0.1502], ["W", 0.7679, 0.9402, 0.0801], ["Se", 0.4349, 0.6072, 0.0102], ["Se", 0.4342, 0.6075, 0.1505], ["W", 0.6007, 0.1067, 0.0809], ["Se", 0.2682, 0.7731, 0.0095], ["Se", 0.2675, 0.7734, 0.1502], ["W", 0.7682, 0.4415, 0.081], ["Se", 0.4363, 0.1087, 0.0101], ["Se", 0.4341, 0.1069, 0.1506], ["W", 0.9337, 0.7729, 0.0799], ["Se", 0.6017, 0.4412, 0.0107], ["Se", 0.6011, 0.441, 0.1509], ["W", 0.9354, 0.2745, 0.0804], ["Se", 0.6012, 0.9409, 0.0102], ["Se", 0.6007, 0.939, 0.1501], ["O", 0.4762, 0.3673, 0.575], ["O", 0.8258, 0.2834, 0.8754], ["O", 0.7839, 0.032, 0.6083], ["Hf", 0.5848, 0.6244, 0.7017], ["O", 0.2949, 0.3288, 0.7963], ["Hf", 0.9107, 0.2555, 0.4712], ["Hf", 0.7718, 0.5088, 0.4325], ["O", 0.1213, 0.4654, 0.3048], ["O", 0.0049, 0.294, 0.3883], ["Hf", 0.9134, 0.9704, 0.5723], ["O", 0.968, 0.6299, 0.4795], ["O", 0.2199, 0.113, 0.3915], ["O", 0.5167, 0.2446, 0.6803], ["O", 0.7581, 0.6557, 0.4794], ["O", 0.8085, 0.0957, 0.7302], ["Hf", 0.3389, 0.3744, 0.5185], ["Hf", 0.5812, 0.2088, 0.4895], ["Hf", 0.7952, 0.4759, 0.7681], ["O", 0.1148, 0.5873, 0.4081], ["O", 0.3181, 0.5394, 0.3942], ["Hf", 0.657, 0.55, 0.5516], ["O", 0.6057, 0.7523, 0.4322], ["O", 0.0723, 0.84, 0.698], ["Hf", 0.4426, 0.8109, 0.7147], ["O", 0.5382, 0.9879, 0.6685], ["O", 0.7969, 0.3081, 0.3168], ["O", 0.5184, 0.6034, 0.5348], ["Hf", 0.9536, 0.8125, 0.3232], ["O", 0.7825, 0.9943, 0.8254], ["O", 0.0201, 0.3844, 0.6529], ["O", 0.4349, 0.4004, 0.4457], ["Hf", 0.1893, 0.3677, 0.3456], ["O", 0.2926, 0.4734, 0.5858], ["Hf", 0.8849, 0.702, 0.6599], ["Hf", 0.2152, 0.4067, 0.7376], ["O", 0.8561, 0.0679, 0.4377], ["O", 0.3756, 0.3796, 0.3372], ["Hf", 0.158, 0.1387, 0.8237], ["O", 0.2594, 0.6053, 0.736], ["O", 0.4618, 0.1336, 0.3324], ["Hf", 0.5173, 0.5846, 0.3779], ["Al", 0.5666, 0.7648, 0.5054], ["Hf", 0.3663, 0.0121, 0.8131], ["O", 0.4265, 0.904, 0.2693], ["O", 0.7479, 0.2269, 0.6473], ["Al", 0.4316, 0.2129, 0.6123], ["Hf", 0.3247, 0.9291, 0.3327], ["Hf", 0.9661, 0.4456, 0.3526], ["O", 0.052, 0.3267, 0.7831], ["O", 0.4243, 0.95, 0.8777], ["O", 0.9954, 0.8328, 0.4125], ["O", 0.9593, 0.8203, 0.5908], ["O", 0.7631, 0.9946, 0.2748], ["Al", 0.0574, 0.7113, 0.417], ["O", 0.784, 0.2976, 0.7658], ["Hf", 0.8769, 0.1982, 0.8167], ["Hf", 0.9298, 0.1739, 0.6619], ["O", 0.4292, 0.8403, 0.3699], ["Hf", 0.6234, 0.156, 0.7192], ["O", 0.2434, 0.0519, 0.8609], ["O", 0.2521, 0.1814, 0.5149], ["O", 0.8188, 0.6762, 0.2736], ["O", 0.5987, 0.7842, 0.7473], ["O", 0.7475, 0.8626, 0.524], ["Hf", 0.3578, 0.6805, 0.5886], ["Hf", 0.8667, 0.0909, 0.3527], ["O", 0.6847, 0.637, 0.6312], ["O", 0.7925, 0.7337, 0.7284], ["O", 0.0541, 0.1805, 0.3101], ["O", 0.5396, 0.6972, 0.3121], ["Hf", 0.0495, 0.7037, 0.5528], ["O", 0.0232, 0.1837, 0.5844], ["O", 0.5477, 0.9855, 0.7759], ["O", 0.9978, 0.9634, 0.2663], ["Hf", 0.6253, 0.0458, 0.5887], ["O", 0.4774, 0.693, 0.6571], ["O", 0.0216, 0.6285, 0.6449], ["Hf", 0.143, 0.7034, 0.7148], ["Hf", 0.098, 0.3926, 0.5704], ["O", 0.7006, 0.1323, 0.5063], ["O", 0.6703, 0.4039, 0.5043], ["O", 0.1841, 0.8741, 0.5224], ["O", 0.3798, 0.7033, 0.4974], ["O", 0.2648, 0.1121, 0.6335], ["Al", 0.6414, 0.2009, 0.348], ["Hf", 0.4423, 0.3078, 0.7475], ["O", 0.1215, 0.2286, 0.6945], ["O", 0.5178, 0.1938, 0.7861], ["O", 0.0268, 0.1749, 0.871], ["O", 0.0111, 0.009, 0.7741], ["O", 0.5297, 0.8579, 0.5631], ["O", 0.1181, 0.3436, 0.4925], ["O", 0.1396, 0.8459, 0.3057], ["O", 0.931, 0.9807, 0.6669], ["Hf", 0.8104, 0.9214, 0.7549], ["Hf", 0.13, 0.039, 0.692], ["Hf", 0.8345, 0.8581, 0.4467], ["O", 0.5147, 0.1466, 0.5702], ["Hf", 0.5637, 0.8786, 0.3065], ["Hf", 0.87, 0.4234, 0.624], ["O", 0.4084, 0.4435, 0.7036], ["O", 0.6154, 0.478, 0.7686], ["O", 0.8582, 0.3744, 0.4315], ["Hf", 0.4089, 0.2516, 0.3869], ["O", 0.2985, 0.8588, 0.7561], ["O", 0.1543, 0.5988, 0.5621], ["O", 0.9235, 0.6034, 0.3664], ["O", 0.8354, 0.5601, 0.5823], ["O", 0.6647, 0.5439, 0.3754], ["O", 0.2314, 0.8448, 0.4129], ["O", 0.6186, 0.2939, 0.4049], ["O", 0.7869, 0.4855, 0.6876], ["O", 0.8488, 0.9059, 0.3608], ["O", 0.9074, 0.3555, 0.5489], ["O", 0.9857, 0.6078, 0.7681], ["O", 0.4026, 0.1124, 0.4545], ["Hf", 0.3071, 0.6999, 0.4239], ["O", 0.2968, 0.7628, 0.6503], ["O", 0.271, 0.1092, 0.7548], ["Hf", 0.1901, 0.0134, 0.4684], ["O", 0.9994, 0.9786, 0.4969], ["O", 0.669, 0.0607, 0.3558], ["H", 0.7499, 0.593, 0.2903], ["H", 0.8119, 0.958, 0.2548], ["H", 0.057, 0.9649, 0.237], ["H", 0.0521, 0.1025, 0.2885], ["H", 0.7948, 0.2641, 0.9137], ["H", 0.9853, 0.1279, 0.9055], ["H", 0.3923, 0.9385, 0.9156], ["H", 0.6065, 0.9747, 0.8028]]}, "definitions": "The barrier for holes is the channel's valence edge less the insulator's, and that for electrons is the insulator's conduction edge less the channel's. By our own rule, the glass's valence edge passes over one filled level for every 20 anions, which in oxides usually puts it 0.2 to 0.7 eV under the highest, and with nitrogen can put it further. Its conduction edge passes over up to as many empty levels that are spread over fewer than ten atoms.", "run_times": ["r²SCAN and HSE06 on the channel in our DFT code, 2 runs (3 to 12 atoms): 24 to 45 s each on 16 vCPUs (AMD EPYC, Intel Xeon).", "melt, quench and vibrations of the glass with PET-MAD, 6 runs (103 atoms): 2,058 to 2,235 s each on 4 vCPUs (AMD EPYC).", "r²SCAN relaxation of the glass in our DFT code, 6 runs (103 atoms): 117 to 565 s each on 16 vCPUs (AMD EPYC, Intel Xeon).", "levels of the glass in our DFT code, once with HSE06 and twice with dielectric-dependent PBE0, 6 runs (103 atoms): 446 to 1,844 s each on 16 vCPUs (AMD EPYC, Intel Xeon).", "melt and quench of the film with PET-MAD, 16 runs (130 atoms): 1,021 to 3,167 s each on 4 vCPUs (AMD EPYC, Intel Xeon).", "relaxation of the sheet on the film with PET-MAD and D3, 16 runs (166 atoms): 396 to 770 s each on 4 vCPUs (AMD EPYC, Intel Xeon).", "r²SCAN+rVV10 relaxation of the stack in our DFT code, 16 runs (166 atoms): 118 to 363 s each on 16 vCPUs (AMD EPYC, Intel Xeon)."]}